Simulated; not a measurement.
{"formula": "K2Hg3Ge2Se8", "space_group": "Aea2", "property": "band gap", "method": {"name": "HSE06, without phonons or spin–orbit coupling, but for the values that name the coupling", "program": "dft", "known_error": "In our tests on 150 semiconductors to which it gave 1 to 4 eV, HSE06 missed the measured gap by 0.3 eV on average, and was up to about 1 eV too narrow in ionic ones."}, "notes": ["The change that spin–orbit coupling makes to the gap is from HSE06 made self-consistent with it.", "Coordinates of k are in the reciprocal axes of the conventional cell."], "values": {"band_gap_eV": 1.64, "gap_type": "indirect", "valence_top_at": "zone-boundary point k = (0, 1, 0)", "conduction_bottom_at": "Γ", "least_direct_gap_eV": 2.12, "least_direct_gap_at": "zone-boundary point k = (0, 1, 0)", "band_gap_with_spin_orbit_eV": 1.63, "least_direct_gap_with_spin_orbit_eV": 2.1}, "structure": {"cell": {"a": 19.97, "b": 10.138, "c": 8.491}, "sites": [["K", "8b", 0.1206, 0.2109, 0], ["Hg", "4a", 0, 0, 0.3523], ["Hg", "8b", 0.2422, 0.4573, 0.1847], ["Ge", "8b", 0.1314, 0.2156, 0.501], ["Se", "8b", 0.0316, 0.2372, 0.3483], ["Se", "8b", 0.119, 0.0218, 0.6549], ["Se", "8b", 0.1321, 0.4112, 0.6538], ["Se", "8b", 0.2274, 0.2089, 0.3489]], "relaxed_in": "r²SCAN+rVV10", "starting_structure": "a measured one from the Crystallography Open Database"}, "ground_state": {"method": "r²SCAN+rVV10", "program": "dft", "energy_above_hull_meV_per_atom": 0, "band_gap_eV": 1.16, "band_gap_with_spin_orbit_eV": 1.15, "magnetic_order": "none"}, "run_times": {"this_property": ["HSE06 single point with band energies, 2 runs (30 atoms): 23 s (9 k-points, bands at 1 k-point) and 68 s (12 k-points, bands at 3 k-points) on 32 vCPUs (AMD EPYC).", "HSE06+SOC single point with band energies (30 atoms, 9 k-points, bands at 1 k-point): 3.2 min on 32 vCPUs (AMD EPYC).", "Together these used 2.5 vCPU-hours."]}}